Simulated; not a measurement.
{"formula": "Ba3In2MoO9", "space_group": "P-3m1", "property": "effective masses", "method": {"name": "r²SCAN without spin–orbit coupling or phonons, as the bare bands' conductivity masses, averaged over each edge's carriers at 300 K", "program": "The DFT code and BoltzTraP2 26.3.1", "known_error": "In our tests against HSE06 with spin–orbit coupling, r²SCAN's mean masses were 8% off for the electrons of 12 semiconductors and 13% off for the holes of nine, which were mostly too light."}, "notes": ["A carrier's mass is the harmonic mean over directions.", "The distance to the next band is the least at one k-point, among the states within 0.1 eV of the edge.", "Spin–orbit coupling on its heavy atoms can change the masses markedly.", "Values are capped at 50 mₑ. A heavier mass is only rough, and the interpolation's noise can make it far too light.", "The remaining notes are on the crystal's structure and ground state.", "The gap in r²SCAN is typically 20 to 30% too narrow, by our tests."], "caution": "The crystal's structure or ground state is in some doubt; see the notes after the results.", "structure": {"cell": {"a": 5.888, "c": 7.204}, "sites": [["Ba", "1a", 0, 0, 0], ["Ba", "2d", "1/3", "2/3", 0.3145], ["In", "2d", "1/3", "2/3", 0.8326], ["Mo", "1b", 0, 0, 0.5], ["O", "3e", 0.5, 0, 0], ["O", "6i", 0.1552, 0.8448, 0.6521]], "relaxed_in": "r²SCAN", "starting_structure": "a calculated one from the Materials Project"}, "values": {"electron_mass_mₑ": 2.6, "electron_masses_by_direction_mₑ": {"in the ab plane": 1.8, "along c": "over 50"}, "electron_density_of_states_mass_mₑ": 8.9, "effective_density_of_conduction_states_at_300_K_per_cm3": 6.7e+20, "conduction_bottom_at": "L", "distance_to_the_next_conduction_band_eV": 0.08, "hole_mass_mₑ": 2.9, "hole_masses_by_direction_mₑ": {"in the ab plane": 2.0, "along c": "over 50"}, "hole_density_of_states_mass_mₑ": 6.5, "effective_density_of_valence_states_at_300_K_per_cm3": 4.1e+20, "valence_top_at": "Γ", "distance_to_the_next_valence_band_eV": 0.0}, "ground_state": {"method": "r²SCAN", "program": "dft", "energy_above_hull_meV_per_atom": 8, "magnetic_order": "none"}, "notes_on_the_results": {"notes": ["Electrons, whose edge lies at L: 1.75 mₑ in the ab plane and 88 along c, with a harmonic mean of 2.60. Their density-of-states mass, with all bands and valleys, is 8.92 mₑ. At the edge's own wavevector, the next band lies 0.41 eV higher. Among the states within 0.1 eV of the edge, that vertical distance falls to about 0.08 eV.", "Holes, whose edge lies at Γ: 1.99 mₑ in the ab plane and 53 along c, with a harmonic mean of 2.93. Their density-of-states mass, with all bands and valleys, is 6.48 mₑ. Two bands meet at the edge, to within 5 meV.", "The remaining notes are on the crystal's structure and ground state.", "The crystal lies 8 meV per atom above another structure of this formula, one built by analogy with a form of Ba₃In₂WO₉, in space group Immm."]}, "run_times": {"this_property": ["r²SCAN single point with band energies, 2 runs (15 atoms, 4×4×4 k-mesh): 9 s (bands at 1 k-point) and 12 s (bands at 38 k-points) on 4 vCPUs (AMD EPYC).", "r²SCAN single point with band energies, 5 runs (15 atoms, 4×4×4 k-mesh): from 11 s (bands at 263 k-points) to 14 s (bands at 320 k-points) on 16 vCPUs (AMD EPYC), summing to 63 s.", "BoltzTraP2, band interpolation and Boltzmann transport (15 atoms, 6 bands, 624 irreducible k-points): 22 s on 4 vCPUs (AMD EPYC).", "Together these used 20 vCPU-minutes."]}}